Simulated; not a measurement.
{"series": "Metals at charge +1 in amorphous Na₂Si₂O₅", "what_changes": "the metal", "about": "These values are gathered from the members' own records, and the series may have further members that aren't given here. A pair of members is compared in the methods that have both. The methods disagree on it if two put it in opposite orders, each by more than any stated margin, and it's otherwise too close to tell if one is within that margin. Signs are counted likewise. A percentage is null where the mean size is within the margin. Agreement between methods doesn't show that they're right.", "quantities": [{"quantity": "the barrier to moving 10 Å from the lowest site, in eV", "methods_and_checks": ["Plane-wave PAW DFT, at Γ, as means over one to four periodic amorphous cells. The cells were quenched by a learned potential, or built by bond switching with an assumed chemistry and annealed by one, and then relaxed by DFT. r²SCAN found the structures. The other methods are single points at its lowest sites and its one or two highest tops, and may themselves prefer others. DD-PBE0 is PBE0 with 1/ε∞ of exact exchange. The guest is one added atom, and a charge is the whole cell's. The barriers missed their check, as singly charged ions' barriers in SiO₂ and As₂Se₃ were about a quarter too low, and most other films and charges are unchecked. Cells scatter by about 20%, and barriers over 2.8 eV are usually too high, as lower chains are missed."], "members": [{"member": "Li", "r²SCAN": 1.27, "r²SCAN+rVV10": 1.25, "HSE06": 1.32, "DD-PBE0": 1.27}, {"member": "Na", "r²SCAN": 0.91, "r²SCAN+rVV10": 0.9, "PBEsol": 0.9, "DD-PBE0": 0.9}, {"member": "K", "r²SCAN": 1.08, "PBEsol": 0.99, "HSE06": 1.08, "DD-PBE0": 1.03}, {"member": "Cu", "note": "Some have doubts on their state or path.", "r²SCAN": 1.87, "r²SCAN+rVV10": 1.87, "PBEsol": 1.83, "HSE06": 1.82}, {"member": "Ga", "r²SCAN": 1.67, "r²SCAN+rVV10": 1.66, "PBEsol": 1.49, "HSE06": 1.61}, {"member": "Rb", "note": "Some have doubts on their state or path.", "r²SCAN": 1.61, "r²SCAN+rVV10": 1.6, "PBEsol": 1.53, "HSE06": 1.65, "DD-PBE0": 1.61}, {"member": "Rh", "PBEsol": 2.43, "HSE06": 2.49, "DD-PBE0": 2.59}, {"member": "Ag", "note": "r²SCAN's cells give 1.40 and 0.83.", "r²SCAN": 1.11, "r²SCAN+rVV10": 1.11, "PBEsol": 1.12, "HSE06": 1.13, "DD-PBE0": 1.1}, {"member": "In", "r²SCAN": 2.01, "r²SCAN+rVV10": 1.99, "PBEsol": 1.85, "HSE06": 2.03}, {"member": "Sb", "note": "Some have doubts on their state or path.", "r²SCAN": 2.01, "r²SCAN+rVV10": 2.0, "PBEsol": 1.78, "HSE06": 1.97, "DD-PBE0": 1.99}, {"member": "Cs", "note": "Some have doubts on their state or path.", "r²SCAN": 1.59, "r²SCAN+rVV10": 1.58, "PBEsol": 1.47, "HSE06": 1.59, "DD-PBE0": 1.5}, {"member": "Au", "note": "Some have doubts on their state or path.", "r²SCAN": 2.07, "r²SCAN+rVV10": 2.06, "PBEsol": 1.98, "HSE06": 2.03, "DD-PBE0": 2.08}, {"member": "Tl", "note": "Some have doubts on their state or path.", "r²SCAN": 1.35, "r²SCAN+rVV10": 1.33, "DD-PBE0": 1.36}, {"member": "Bi", "note": "Some have doubts on their state or path.", "r²SCAN": 2.25, "r²SCAN+rVV10": 2.22, "PBEsol": 2.11, "HSE06": 2.29}]}]}